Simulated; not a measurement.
{"formula": "Pd7Zn3", "space_group": "C2/m", "property": "electric field gradients and quadrupole couplings", "method": {"name": "r²SCAN", "program": "our DFT code", "known_error": "In our tests on 74 crystals, 83 quadrupole couplings of various elements lay typically 10% from the measured ones, and within 25% four times in five, though small ones can be far off."}, "notes": ["The gradients are for atoms at rest. Vzz is the tensor's principal value of largest size. A coupling is the size of eQVzz/h, for the isotope's tabulated quadrupole moment Q (Stone, IAEA, INDC(NDS)-0833, 2021). A site's number counts its element's sites in the structure's order.", "At Pd1, Pd2, Pd3 and Pd4, a coarser mesh of k-points may change the gradient by up to a quarter, or by 0.04 × 10²¹ V/m² where it is small."], "caution": "Some of these results are doubtful; see the notes after them.", "structure": {"cell": {"a": 13.445, "b": 4.168, "c": 5.33, "beta": 104.7}, "sites": [["Pd", "2a", 0, 0, 0], ["Pd", "4i", 0.2056, 0, 0.6474], ["Pd", "4i", 0.3806, 0, 0.1187], ["Pd", "4i", 0.4127, 0, 0.6376], ["Zn", "2c", 0, 0, 0.5], ["Zn", "4i", 0.1934, 0, 0.1554]], "relaxed_in": "r²SCAN", "starting_structure": "a calculated one from the Alexandria database"}, "values": {"sites": {"Pd1": {"Vzz_1e21_V_per_m2": -3.71, "asymmetry": 0.34, "isotope": "105Pd", "quadrupole_coupling_size_MHz": 59.1, "highest_NQR_line_MHz": 17.4}, "Pd2": {"Vzz_1e21_V_per_m2": -2.82, "asymmetry": 0.55, "isotope": "105Pd", "quadrupole_coupling_size_MHz": 45.0, "highest_NQR_line_MHz": 12.8}, "Pd3": {"Vzz_1e21_V_per_m2": 1.5, "asymmetry": 0.74, "isotope": "105Pd", "quadrupole_coupling_size_MHz": 24.0, "highest_NQR_line_MHz": 6.62}, "Pd4": {"Vzz_1e21_V_per_m2": -1.78, "asymmetry": 0.37, "isotope": "105Pd", "quadrupole_coupling_size_MHz": 28.4, "highest_NQR_line_MHz": 8.31}, "Zn1": {"Vzz_1e21_V_per_m2": 2.57, "asymmetry": 0.21, "Vzz_axis": "at 89° to its shortest bond (to Pd)", "isotope": "67Zn", "quadrupole_coupling_size_MHz": 7.57, "highest_NQR_line_MHz": 2.25}, "Zn2": {"Vzz_1e21_V_per_m2": 1.74, "asymmetry": 0.1, "Vzz_axis": "at 65° to its shortest bond (to Pd)", "isotope": "67Zn", "quadrupole_coupling_size_MHz": 5.14, "highest_NQR_line_MHz": 1.54}}}, "ground_state": {"method": "r²SCAN", "program": "our DFT code", "energy_above_hull_meV_per_atom": 20, "magnetic_order": "none"}, "notes_on_the_results": {"notes": ["The gradient at Pd1, Pd2, Pd3 and Pd4 is what is left of large parts that cancel. In our repeats of gradients over 0.3 × 10²¹ V/m² that passed our other checks, our DFT code's and VASP's sizes differed by over a quarter at 3 of 36 sites of Pd and 12 of 55 of Pt."]}, "run_times": {"this_property": ["Our DFT code, r²SCAN single point with electric field gradients, 2 runs (10 atoms): 24 s (1,440 k-points) and 46 s (2,880 k-points) on 16 vCPUs (AMD EPYC)."]}}